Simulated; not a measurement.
{"formula": "La3Zn2Ge3", "space_group": "Cmcm", "property": "relaxed structure and formation energy", "method": {"name": "r²SCAN", "program": "dft", "known_error": "On alloys and other crystals with few anions or none in our tests, it missed measured formation enthalpies by 0.05 eV per atom and volumes by 1.5% on average. Its competing phases and elements may have used any of our builds. Put on one zero, their energies agreed within 0.13 meV per atom in nine of ten, but about one magnetic run in fifty ended in another state."}, "notes": ["A learned potential took the relaxation's first steps, and DFT finished it. No distortion of lower symmetry was looked for, except any that an order of spins or orbitals brings, so the crystal may be unstable against one.", "The hull is built from a list of measured and predicted phases of these elements, in the same method. Most of those were relaxed by a learned potential and then loosely by DFT, which in a few left the potential's cell as it was.", "The states at the Fermi level are averaged over about 0.1 eV.", "A label such as La1 counts that element's sites, in the structure's order.", "The formation energy is relative to double hcp La, hcp Zn and diamond Ge.", "Our list of phases has no other structure of this formula, so none was compared.", "r²SCAN can give a metal moments that are too large, or that the real one lacks, and can choose the wrong order."], "caution": "Some of these results are doubtful; see the notes after them.", "structure": {"cell": {"a": 4.349, "b": 11.721, "c": 14.88}, "sites": [["La", "4c", 0, 0.1433, 0.25], ["La", "8f", 0, 0.4281, 0.1089], ["Zn", "8f", 0, 0.2696, 0.5948], ["Ge", "4c", 0, 0.8488, 0.25], ["Ge", "8f", 0, 0.1325, 0.0459]], "relaxed_in": "r²SCAN", "before_relaxation": {"source": "a calculated one from the Alexandria database", "space_group": "Cmcm", "cell": {"a": 4.378, "b": 11.637, "c": 14.947}, "sites": [["La", "4c", 0, 0.1445, 0.25], ["La", "8f", 0, 0.4285, 0.1094], ["Zn", "8f", 0, 0.2706, 0.5954], ["Ge", "4c", 0, 0.8528, 0.25], ["Ge", "8f", 0, 0.1289, 0.045]]}}, "values": {"formation_energy_eV_per_atom": -0.763, "energy_above_hull_meV_per_atom": 74, "cohesive_energy_eV_per_atom": 4.06, "band_gap_eV": 0.0, "states_at_fermi_level_per_eV_per_atom": 0.22, "unenhanced_sommerfeld_coefficient_mJ_per_K2_per_mol_of_atoms": 0.53, "density_g_per_cm3": 6.7, "volume_Å3_per_atom": 23.7, "magnetic_order": "ferromagnetic", "kind_of_order_is_decided_in_this_method": false, "net_moment_μB_per_formula_unit": 0.9, "dimensions_of_bonding": 3, "is_polar": false, "nearest_neighbours_Å": {"Zn–Ge": 2.56, "La–Ge": 3.04}, "neighbours": {"La1": "5 Ge (2 at 3.04, 2 at 3.25 and 1 at 3.45 Å), 4 Zn at 3.33 Å and 6 La at 3.94 Å", "La2": "7 Ge at 3.16 to 3.59 Å, 4 Zn (2 at 3.18, 1 at 3.55 and 1 at 3.56 Å) and 4 La (1 at 3.65 and 3 at 3.94 Å)", "Zn": "4 Ge (2 at 2.56, 1 at 2.64 and 1 at 2.69 Å) and 6 La at 3.18 to 3.56 Å", "Ge1": "2 Zn at 2.69 Å (118° apart) and 7 La (4 at 3.16, 2 at 3.25 and 1 at 3.45 Å)", "Ge2": "3 Zn (2 at 2.56 and 1 at 2.64 Å) and 5 La (1 at 3.04, 2 at 3.25 and 2 at 3.37 Å) [1 more La at 3.59 Å]"}, "shortest_distances_of_other_pairs_Å": {"Ge–Ge": 3.39, "Zn–Zn": 3.59}, "lowest_mixture_of_other_formulas": [{"formula": "LaZnGe", "space_group": "P6_3/mmc", "share_of_atoms": 0.75, "formation_energy_eV_per_atom": -0.802, "structure_is_by_analogy": true}, {"formula": "LaGe", "space_group": "Cmcm", "share_of_atoms": 0.25, "formation_energy_eV_per_atom": -0.942, "structure_is_from": "the Materials Project"}], "energy_above_that_mixture_meV_per_atom": 74}, "notes_on_the_results": {"notes": ["The magnetic order is undecided, since a rougher run with opposed spins, which are slight within the atomic spheres, ended near or below parallel spins and wasn't followed up.", "It has no gap, as the valence and conduction bands overlap, by at least 0.43 eV."]}, "run_times": {"relaxation_and_ground_state": ["The learned potential PET-MAD, first guess at the structure, which DFT may not use (16 atoms): 16 s on 4 vCPUs (AMD EPYC).", "r²SCAN single point (16 atoms, 24 k-points, spin-polarised): 43 s on 4 vCPUs (Intel Xeon).", "r²SCAN single point, 11 runs: from 13 s (16 atoms, 180 k-points, light settings) to 79 s (16 atoms, 288 k-points, spin-polarised) on 16 vCPUs (Intel Xeon), summing to 7.2 min.", "r²SCAN relaxation, 2 runs (16 atoms, 120 k-points): 47 s (7 steps) and 62 s (spin-polarised, 6 steps) on 16 vCPUs (Intel Xeon).", "r²SCAN single point with band energies, 3 runs (16 atoms, 288 k-points, spin-polarised): from 69 s (bands at 17 k-points) to 2.1 min (bands at 130 k-points) on 16 vCPUs (Intel Xeon), summing to 4.5 min.", "Together these used 3.7 vCPU-hours."]}}